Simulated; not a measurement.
{"formula": "Sr2Bi2O5", "space_group": "P2_1/m", "property": "Seebeck coefficient against doping and temperature", "of": {"carriers": "electrons"}, "method": {"name": "Boltzmann equation at a constant relaxation time, on r²SCAN's bands with spin–orbit coupling", "program": "The DFT code and BoltzTraP2 26.3.1", "known_error": "In our only tests with gaps over 1 eV in r²SCAN, on three oxides and TiCoSb, whose gaps reach 2.2 eV, it fell short of all 14 measured coefficients, typically by a third."}, "notes": ["BoltzTraP2 interpolated the bands from 419 k-points that symmetry leaves distinct, and misses further points near the edges by about 1 meV.", "Each mass is that of one parabolic band with as many electrons and the same conductivity or Seebeck coefficient.", "While one sign of carrier conducts, the coefficient depends on how the relaxation time changes with energy, and not on its length. The second set of values has scattering in proportion to the density of states, which in doped crystals missed measurements by more, nearly always falling short, and sometimes had the wrong sign.", "The highest power factor is sought among the dopings of 10¹⁷ to 10²¹ per cm³ that give the coefficient the carriers' own sign, and leave the Fermi level within 0.5 eV of the gap.", "Doping only moves the Fermi level in the static crystal's bands, which is crude at 10²¹ per cm³. Phonon drag and polarons are left out, and whether the crystal can be so doped or so heated isn't calculated."], "caution": "Some of these results are doubtful; see the notes after them.", "structure": {"cell": {"a": 7.433, "b": 6.186, "c": 7.666, "beta": 104.49}, "sites": [["Sr", "2e", 0.1058, 0.25, 0.1495], ["Sr", "2e", 0.1325, 0.25, 0.6579], ["Bi", "2e", 0.617, 0.25, 0.0364], ["Bi", "2e", 0.6333, 0.25, 0.5256], ["O", "2e", 0.5162, 0.25, 0.7518], ["O", "4f", 0.1719, 0.5106, 0.4091], ["O", "4f", 0.1865, 0.5106, 0.9276]], "relaxed_in": "r²SCAN", "starting_structure": "a calculated one from the Materials Project"}, "values": {"net_doping_per_cm3": [1e+18, 1e+19, 1e+20, 1e+21], "seebeck_coefficient_microvolt_per_K": {"300 K": [-594, -397, -210, -56], "600 K": [-680, -482, -286, -104], "900 K": [-722, -523, -326, -134]}, "seebeck_coefficient_with_scattering_by_density_of_states_microvolt_per_K": {"300 K": [-524, -328, -154, -62], "600 K": [-642, -444, -255, -91], "900 K": [-697, -499, -304, -123]}, "seebeck_coefficient_by_axis_microvolt_per_K": {"best conducting": {"300 K": [-601, -404, -217, -59], "600 K": [-686, -488, -292, -107], "900 K": [-726, -528, -330, -137]}, "second": {"300 K": [-554, -357, -166, -13], "600 K": [-620, -422, -225, -45], "900 K": [-655, -457, -259, -65]}, "third": {"300 K": [-542, -345, -152, 26], "600 K": [-600, -402, -203, 0], "900 K": [-631, -432, -233, -29]}}, "conductivity_over_relaxation_time_1e18_per_ohm_m_s": {"300 K": [0.042, 0.42, 4.1, 37], "600 K": [0.039, 0.39, 3.9, 36], "900 K": [0.037, 0.37, 3.7, 35]}, "conductivity_over_relaxation_time_by_axis_1e18_per_ohm_m_s": {"best conducting": {"300 K": [0.11, 1.1, 11, 100], "600 K": [0.11, 1.1, 11, 100], "900 K": [0.1, 1.0, 10, 100]}, "second": {"300 K": [0.013, 0.13, 1.1, 3.9], "600 K": [0.0078, 0.078, 0.72, 3.7], "900 K": [0.0055, 0.055, 0.52, 3.2]}, "third": {"300 K": [0.0047, 0.047, 0.4, 0.96], "600 K": [0.0026, 0.025, 0.23, 0.84], "900 K": [0.0016, 0.016, 0.15, 0.69]}}, "fermi_level_above_the_conduction_band_bottom_eV": {"300 K": [-0.11, -0.05, 0.02, 0.15], "600 K": [-0.28, -0.16, -0.04, 0.15], "900 K": [-0.47, -0.29, -0.11, 0.13]}, "conductivity_mass_in_electron_masses": {"300 K": [0.67, 0.67, 0.68, 0.77], "600 K": [0.72, 0.72, 0.73, 0.78], "900 K": [0.76, 0.76, 0.76, 0.81]}, "seebeck_mass_in_electron_masses": {"300 K": [2.2, 2.2, 2.3, 1.9], "600 K": [2.1, 2.1, 2.1, 1.9], "900 K": [2.0, 1.9, 1.9, 1.7]}, "highest_power_factor_over_relaxation_time_1e10_W_per_m_K2_s": {"300 K": 21, "600 K": 45, "900 K": 66}, "doping_at_that_power_factor_per_cm3": {"300 K": 3e+20, "600 K": 5e+20, "900 K": 7e+20}, "seebeck_coefficient_at_that_power_factor_microvolt_per_K": {"300 K": -140, "600 K": -161, "900 K": -168}, "gap_of_these_bands_eV": 2.62}, "ground_state": {"method": "r²SCAN", "program": "dft", "energy_above_hull_meV_per_atom": 0, "magnetic_order": "none"}, "notes_on_the_results": {"notes": ["The bands have a gap of 2.62 eV, against a gap of 2.68 eV without spin–orbit coupling.", "Within 0.3 eV of their bottom, the conduction bands have minima at a point near k = (0, 0.28, 0) (2 valleys) and at the zone-boundary point k = (0.5, 0, 0) (one valley, 0.25 eV higher). Here k is in the reciprocal axes of the conventional cell. Valleys with a barrier of under 15 meV between them count as one.", "The values without an axis are for grains of all orientations side by side. In so low a symmetry the axes are the conductivity's principal ones, which are found anew at each doping and temperature. It can conduct under 5% as well along the second and along the third as it does at best, so the coefficient there is of little use.", "The remaining notes are on the crystal's structure and ground state.", "Without spin–orbit coupling, a wide gap in r²SCAN of an oxide of Bi is typically within about 10% of the measured edge of absorption."]}, "run_times": {"this_property": ["r²SCAN+SOC single point with band energies, 4 runs (18 atoms, 24 k-points): from 24 s (bands at 39 k-points) to 66 s (bands at 145 k-points) on 16 vCPUs (AMD EPYC), summing to 3.5 min.", "BoltzTraP2, band interpolation and Boltzmann transport (18 atoms, 15 bands, 419 irreducible k-points): 5 s on 4 vCPUs (AMD EPYC).", "BoltzTraP2, band interpolation and search for valleys (18 atoms, 15 bands, 419 irreducible k-points): 3 s on 4 vCPUs (AMD EPYC).", "Together these used 57 vCPU-minutes."]}}